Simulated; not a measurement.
{"formula": "C13H4BF10NO2S", "space_group": "P-1", "property": "electric field gradients and quadrupole couplings", "method": {"name": "r²SCAN+rVV10", "program": "dft", "known_error": "In our tests on 74 crystals, 83 quadrupole couplings of various elements lay typically 10% from the measured ones, and within 25% four times in five, though small ones can be far off."}, "notes": ["The gradients are for atoms at rest. Vzz is the tensor's principal value of largest size. A coupling is the size of eQVzz/h, for the isotope's tabulated quadrupole moment Q (Stone, IAEA, INDC(NDS)-0833, 2021). A site's number counts its element's sites in the structure's order.", "Our tests had no ²H, and no ¹⁴N in a molecule. Where water or a CH₃, NH₃ or NH₄ group turns, a measured coupling is an average, and can be far smaller.", "The remaining notes are on the crystal's structure and ground state.", "In a crystal of molecules, the gap in r²SCAN+rVV10 was typically 35 to 45% narrower than by G₀W₀ in our tests."], "caution": "Some of these results are doubtful; see the notes after them.", "values": {"sites": {"C1": {"Vzz_1e21_V_per_m2": 4.22, "asymmetry": 0.39}, "C2": {"Vzz_1e21_V_per_m2": 3.83, "asymmetry": 0.78}, "C3": {"Vzz_1e21_V_per_m2": -1.72, "asymmetry": 0.86}, "C4": {"Vzz_1e21_V_per_m2": 3.97, "asymmetry": 0.76}, "C5": {"Vzz_1e21_V_per_m2": 4.33, "asymmetry": 0.38}, "C6": {"Vzz_1e21_V_per_m2": 4.02, "asymmetry": 0.66}, "C7": {"Vzz_1e21_V_per_m2": 3.93, "asymmetry": 0.67}, "C8": {"Vzz_1e21_V_per_m2": 4.33, "asymmetry": 0.37}, "C9": {"Vzz_1e21_V_per_m2": 2.35, "asymmetry": 0.16}, "C10": {"Vzz_1e21_V_per_m2": 3.97, "asymmetry": 0.59}, "C11": {"Vzz_1e21_V_per_m2": 1.67, "asymmetry": 0.95}, "C12": {"Vzz_1e21_V_per_m2": 3.91, "asymmetry": 0.67}, "C13": {"Vzz_1e21_V_per_m2": 4.14, "asymmetry": 0.4}, "H1": {"Vzz_1e21_V_per_m2": 2.78, "asymmetry": 0.06, "isotope": "2H", "quadrupole_coupling_size_MHz": 0.192, "highest_NQR_line_MHz": 0.147}, "H2": {"Vzz_1e21_V_per_m2": 2.77, "asymmetry": 0.04, "isotope": "2H", "quadrupole_coupling_size_MHz": 0.191, "highest_NQR_line_MHz": 0.146}, "H3": {"Vzz_1e21_V_per_m2": 2.81, "asymmetry": 0.05, "isotope": "2H", "quadrupole_coupling_size_MHz": 0.194, "highest_NQR_line_MHz": 0.148}, "H4": {"Vzz_1e21_V_per_m2": 3.01, "asymmetry": 0.18, "isotope": "2H", "quadrupole_coupling_size_MHz": 0.208, "highest_NQR_line_MHz": 0.166}, "B": {"Vzz_1e21_V_per_m2": 3.71, "asymmetry": 0.08, "Vzz_axis": "at 90° to its shortest bond (to N)", "isotope": "11B", "quadrupole_coupling_size_MHz": 3.64, "highest_NQR_line_MHz": 1.82}, "O1": {"Vzz_1e21_V_per_m2": 11.6, "asymmetry": 0.2, "isotope": "17O", "quadrupole_coupling_size_MHz": 7.16, "highest_NQR_line_MHz": 2.13}, "O2": {"Vzz_1e21_V_per_m2": 12.2, "asymmetry": 0.18, "isotope": "17O", "quadrupole_coupling_size_MHz": 7.54, "highest_NQR_line_MHz": 2.25}, "N": {"Vzz_1e21_V_per_m2": -5.58, "asymmetry": 0.93, "isotope": "14N", "quadrupole_coupling_size_MHz": 2.76, "highest_NQR_line_MHz": 2.71}, "S": {"Vzz_1e21_V_per_m2": 5.88, "asymmetry": 0.32, "isotope": "33S", "quadrupole_coupling_size_MHz": 9.87, "highest_NQR_line_MHz": 5.02}, "F1": {"Vzz_1e21_V_per_m2": 28.0, "asymmetry": 0.12}, "F2": {"Vzz_1e21_V_per_m2": 29.0, "asymmetry": 0.11}, "F3": {"Vzz_1e21_V_per_m2": 29.2, "asymmetry": 0.12}, "F4": {"Vzz_1e21_V_per_m2": 28.5, "asymmetry": 0.14}, "F5": {"Vzz_1e21_V_per_m2": 29.1, "asymmetry": 0.15}, "F6": {"Vzz_1e21_V_per_m2": 28.8, "asymmetry": 0.17}, "F7": {"Vzz_1e21_V_per_m2": 28.2, "asymmetry": 0.16}, "F8": {"Vzz_1e21_V_per_m2": 28.4, "asymmetry": 0.14}, "F9": {"Vzz_1e21_V_per_m2": 29.3, "asymmetry": 0.12}, "F10": {"Vzz_1e21_V_per_m2": 29.0, "asymmetry": 0.13}}}, "structure": {"cell": {"a": 5.759, "b": 9.452, "c": 13.623, "alpha": 72.49, "beta": 82.92, "gamma": 87}, "sites": [["C", "2i", -0.0061, 0.3567, 0.4356], ["C", "2i", 0.0248, 0.5329, 0.7752], ["C", "2i", 0.1552, 0.5143, 0.2667], ["C", "2i", 0.1588, 0.4555, 0.3732], ["C", "2i", 0.1569, 0.0045, 0.258], ["C", "2i", 0.1723, 0.8879, 0.2156], ["C", "2i", 0.1836, 0.686, 0.6091], ["C", "2i", 0.1935, 0.6306, 0.7149], ["C", "2i", 0.3027, 0.8374, 0.9389], ["C", "2i", 0.3234, 0.0154, 0.3205], ["C", "2i", 0.349, 0.7807, 0.2322], ["C", "2i", 0.516, 0.7973, 0.293], ["C", "2i", 0.507, 0.9128, 0.3368], ["H", "2i", 0.2077, 0.8957, 0.9895], ["H", "2i", 0.1937, 0.7553, 0.9261], ["H", "2i", 0.3688, 0.9166, 0.8657], ["H", "2i", 0.3937, 0.5235, 0.0863], ["B", "2i", 0.3245, 0.6386, 0.1967], ["O", "2i", 0.3208, 0.1541, 0.9726], ["O", "2i", 0.3354, 0.3387, 0.068], ["N", "2i", 0.424, 0.6201, 0.1018], ["S", "2i", 0.4533, 0.2548, 1.0032], ["F", "2i", -0.0048, 0.1221, 0.8421], ["F", "2i", 0.0181, 0.8964, 0.7588], ["F", "2i", 0.0043, 0.3001, 0.537], ["F", "2i", 0.0464, 0.4797, 0.8765], ["F", "2i", 0.3043, 0.1225, 0.3655], ["F", "2i", 0.3416, 0.7817, 0.5506], ["F", "2i", 0.3303, 0.4925, 0.4186], ["F", "2i", 0.31, 0.3029, 0.6864], ["F", "2i", 0.3326, 0.0759, 0.6037], ["F", "2i", 0.363, 0.6734, 0.7578]], "relaxed_in": "r²SCAN+rVV10", "starting_structure": "a measured one from the Crystallography Open Database"}, "ground_state": {"method": "r²SCAN+rVV10", "program": "dft", "energy_above_hull_meV_per_atom": 449, "magnetic_order": "none"}, "notes_on_the_results": {"notes": ["By Löwdin's projections, B's p orbital along the axis of Vzz holds 0.39 electrons, and the two across it 0.78 each on average. These counts move charge from anions to cations, so they compare only between sites with like neighbours, and to about 0.03 electron. In our tests such counts followed large changes of a gradient, but not always those of about 10%.", "Where the asymmetry is near 1, Vzz's sign and axis say little.", "The remaining notes are on the crystal's structure and ground state.", "Its volume ends 7% smaller than in the measured structure from which it began. The calculation leaves out thermal and zero-point expansion."]}, "run_times": {"this_property": ["r²SCAN+rVV10 single point with electric field gradients (64 atoms, 72 k-points): 63 s on 16 vCPUs (Intel Xeon).", "r²SCAN+rVV10 single point (64 atoms, 72 k-points): 84 s on 16 vCPUs (Intel Xeon).", "Together these used 39 vCPU-minutes."]}}